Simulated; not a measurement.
{"formula": "Hg2GeO4", "space_group": "Fddd", "property": "point defect", "of": {"defect": "interstitial Hg"}, "method": {"name": "r²SCAN+rVV10 supercell at one k-point, searched from several starting structures in PBEsol, relaxed in VASP, given its energies by single points in our DFT code, corrected for its size, and set against HSE06's band edges", "program": "VASP 6.6.1 for the supercells' structures, with our DFT code for their energies, our DFT code for the band edges and the permittivity, and pydefect 0.10.1 for the correction", "known_error": "This sort of defect wasn't checked systematically, but donors' levels deeper than 0.1 eV were 0.4 eV from measured ones on average, and anion vacancies' 0.6 eV; formation energies were 0.5 eV off for Schottky and Frenkel pairs, nearly all in halides, and a like calculation of neutral oxygen vacancies was 0.8 eV off. All those tests but the oxygen vacancies' had VASP's energies for the supercells, and not our DFT code's. The cells weren't relaxed again in our DFT code, which would usually change the energies only slightly. A capture's relaxation and emission peak are more sensitive to that."}, "notes": ["Charges from +2 to 0 were calculated, in a supercell of 56 atoms whose images lie 10.2 Å apart. There, at one mean-value k-point, away from Γ, VASP relaxed seven defect structures with PBEsol, and then, with r²SCAN+rVV10, the best at each charge that the defect held. A relaxation stops, often at its first step in the second functional, once it is predicted to gain under 4 meV more in the first or 8 meV in the second, and that gain is counted. One that runs out of steps may have up to 50 meV left. The size correction (after Kumagai and Oba) uses a static permittivity of 8.8 to 14.6 by axis.", "By these energies the crystal can't form from O₂ at 1000 K and 1 bar (−1.10 eV for O), so, of the growths that its competing phases allow, the one that needs the least of that gas is taken, whether or not it is the best. These energies put the crystal 18 meV per atom above its competing phases of other formulas, which is within the functional's error, so it is taken as level with them, which narrows the chemical potentials' range or fixes them. From its element at 0 K, whatever else that would form, it costs 0.01 eV less.", "Each charge's spin was chosen at a k-point that splits degenerate levels, and in PBEsol unless another came close there, so a higher one may be the true one. Only its likeliest places were calculated, so a lower one may have been missed. Only the nearest neighbours are listed, so longer bonds may be left out.", "The remaining notes are on the crystal's structure and ground state.", "The gap in r²SCAN+rVV10 is typically 20 to 30% too narrow, by our tests."], "caution": "Some of these results are doubtful; see the notes after them.", "structure": {"origin_choice": 2, "cell": {"a": 6.639, "b": 10.483, "c": 11.529}, "sites": [["Hg", "16f", 0.125, 0.4512, 0.125], ["Ge", "8a", 0.125, 0.125, 0.125], ["O", "32h", 0.0187, 0.268, 0.4584]], "relaxed_in": "r²SCAN+rVV10", "starting_structure": "a measured one from the Crystallography Open Database"}, "values": {"host_band_gap_eV": 2.29, "stable_charges": [2, 0], "further_charges_may_be_stable": true, "transition_levels": [{"charges": "+2/0", "above_valence_band_eV": 1.93, "below_conduction_band_eV": 0.35}], "formation_energy_with_fermi_level_at_valence_band_top_eV": {"+2": -0.83, "+1": 1.11, "0": 3.04}, "formation_energy_with_fermi_level_in_mid_gap_eV": 1.46, "growth_for_these_energies": {"chemical_potentials_from_elements_at_0_K_eV": {"Hg": -0.01}, "in_equilibrium_with": ["the phases into which the crystal would decompose, in its place", "solid GeO₂ from the Materials Project", "solid HgO from the Materials Project", "solid Hg₆Ge₂O₇ (structure by analogy)"]}, "capture_of_a_carrier": {"charge_before": 0, "captures": "hole", "zero_phonon_line_eV": 1.93, "relaxation_energy_eV": 0.49, "mean_phonon_energy_meV": 45, "huang_rhys_factor": null, "classical_barrier_to_nonradiative_capture_eV": null, "emission_peak_if_radiative_eV": 1.44, "emission_width_at_300_K_eV": 0.42}}, "ground_state": {"method": "r²SCAN+rVV10", "program": "our DFT code", "energy_above_hull_meV_per_atom": 18, "magnetic_order": "none"}, "notes_on_the_results": {"notes": ["Aligned by the mean electrostatic potential, HSE06's valence-band top lies 0.64 eV below r²SCAN+rVV10's, and its conduction-band bottom 0.28 eV above r²SCAN+rVV10's, whose gap is 1.37 eV with the supercell's settings. These values leave out spin–orbit coupling, which hardly changes the ground state's gap. Unless it is said below, a deep level stays put while those edges move, so its depth changes by that edge's shift.", "The formation energies and levels are from single points in our DFT code with r²SCAN+rVV10, at the same k-point, on the structures that VASP relaxed: the perfect cell's and the defect's at charges of +2, +1 and 0. The elements' energies are our DFT code's too, as the chemical potentials are. The structures, the spins, the orbitals that decide which states count and the relaxation that follows a capture are VASP's. So are r²SCAN's own gap and band edges above, and the energy by which the perfect crystal traps a carrier, which therefore compares only roughly with the energies here.", "The level (+2/0) takes more than one electron at once, but there the charge +1 lies 0.00 eV higher, so near that a negative U isn't shown.", "At a charge of +2, it has 2 O at 2.04 Å, and 2 Hg atoms have moved 0.7 to 0.9 Å away from it. At a charge of 0, it has 6 O at 2.49 to 3.01 Å, 4 Hg at 2.62 to 3.03 Å and 1 Ge at 2.89 Å, and 2 Hg atoms have moved 0.7 Å away from it.", "At a charge of 0 the defect can capture a hole from the valence-band top, which frees 1.93 eV. The atoms then move, by 4.1 amu^½ Å in mass-weighted distance, and give 0.49 eV to phonons, so the emission peaks at 1.44 eV. Of that relaxation, 0.23 eV is the correction for the cell's size, mostly for the ions' polarisation beyond it. The motion and its forces are only those within the cell. By the forces that set off that motion, the phonons' mean energy is 45 meV. That makes the band 0.35 eV wide at half its height in the cold, and 0.42 eV at 300 K. The classical barrier to capture and the Huang–Rhys factor are too sensitive to the small forces that were left on the initial structure to be given. Any error in HSE06's gap passes into these energies. This capture is at the level (+1/0), 1.93 eV above the valence-band top and 0.36 eV below the conduction-band bottom. That isn't among the levels above, since the state at a charge of +1 misses being stable by 0.00 eV where it comes nearest. In that state, with one unpaired electron, it has 4 O at 2.37 to 2.54 Å, 2 Hg at 2.64 Å and 1 Ge at 2.89 Å, and 2 Hg atoms have moved 0.7 to 0.8 Å away from it. Stiff modes rule the phonons' mean energy, so a Huang–Rhys factor made from it would be a lower bound. The hole is taken from its band's edge, though by this method it first traps itself in this crystal, by perhaps 0.29 eV, which would lower the zero-phonon line by as much. In our tests in GaN, this method's emission peaks were 0.15 to 0.9 eV too low.", "No run was made at a negative charge, since the search stops where PBEsol shows no level of the defect's own for more electrons, so such a state isn't ruled out.", "With the Fermi level less than 0.41 eV above the valence-band top its energy is below zero, so it would form until it had pushed the Fermi level back.", "The remaining notes are on the crystal's structure and ground state.", "Learned potentials relaxed some other structures of this formula and put them higher, and DFT didn't calculate them, so one may still be lower."]}, "run_times": {"this_property": ["Our DFT code, r²SCAN single point, 2 runs (14 atoms): 8 s (45 k-points) and 15 s (6×6×6 k-mesh) on 4 vCPUs (AMD EPYC).", "Our DFT code, r²SCAN single point with band energies, 3 runs (14 atoms): from 8 s (45 k-points, bands at 12 k-points) to 14 s (45 k-points, bands at 58 k-points) on 4 vCPUs (AMD EPYC), summing to 33 s.", "Our DFT code, HSE06 single point with band energies (14 atoms, 105 k-points, bands at 3 k-points): 2.0 min on 16 vCPUs (AMD EPYC).", "Our DFT code, r²SCAN DFPT Γ-point phonons, permittivity and Born charges with their ground state (14 atoms, 5×5×5 k-mesh, further k-points of its own for the field's response): 86 s on 16 vCPUs (AMD EPYC).", "pydefect, finite-size charge corrections, 9 runs: 1 to 3 s each on 4 vCPUs (AMD EPYC), summing to 17 s.", "Our DFT code, r²SCAN+rVV10 single point, 4 runs (1 k-point): from 21 s (57 atoms) to 44 s (56 atoms) on 4 vCPUs (Intel Xeon), summing to 2.1 min.", "Our DFT code, r²SCAN+rVV10 single point with band energies (14 atoms, 105 k-points, bands at 4 k-points): 27 s on 4 vCPUs (Intel Xeon).", "Its runs, timed or not, include those on the perfect crystal, and any on an element, but not those behind its hull of competing phases."]}}